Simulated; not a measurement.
{"formula": "GeAsP", "space_group": "P1", "property": "effective masses", "method": {"name": "r²SCAN+rVV10 without spin–orbit coupling or phonons, as the bare bands' conductivity masses, averaged over each edge's carriers at 300 K", "program": "The DFT code and BoltzTraP2 26.3.1", "known_error": "In our tests against HSE06 with spin–orbit coupling, r²SCAN's mean masses were 8% off for the electrons of 12 semiconductors and 13% off for the holes of nine, which were mostly too light."}, "notes": ["A carrier's mass is the harmonic mean over directions.", "The distance to the next band is the least at one k-point, among the states within 0.1 eV of the edge.", "Coordinates of k are in the reciprocal axes of the conventional cell."], "caution": "The crystal's structure or ground state is in some doubt; see the notes after the results.", "structure": {"cell": {"a": 5.039, "b": 5.047, "c": 5.264, "alpha": 89.6, "beta": 89.55, "gamma": 89.56}, "sites": [["Ge", "1a", 0, 0, 0], ["Ge", "1a", 0.1614, 0.3398, 0.3006], ["As", "1a", 0.3354, 0.8219, 0.7036], ["As", "1a", 0.6682, 0.1746, 0.7043], ["P", "1a", 0.4981, 0.4974, 0.9907], ["P", "1a", 0.8096, 0.6591, 0.2355]], "relaxed_in": "r²SCAN+rVV10", "starting_structure": "a calculated one from the Alexandria database"}, "values": {"electron_mass_mₑ": 0.26, "electron_masses_by_direction_mₑ": {"at 7° from c": 0.2, "at 6° from [110]": 0.23, "at 9° from [1−10]": 0.48}, "electron_mass_within_layers_mₑ": 0.31, "electron_density_of_states_mass_mₑ": 0.43, "effective_density_of_conduction_states_at_300_K_per_cm3": 7e+18, "conduction_bottom_at": "near k = (0.25, 0.29, 0)", "distance_to_the_next_conduction_band_eV": 1.09, "hole_mass_mₑ": 0.38, "hole_masses_by_direction_mₑ": {"at 6° from c": 0.23, "at 6° from the normal to the bc plane": 0.37, "at 8° from b": 1.3}, "hole_mass_within_layers_mₑ": 0.57, "hole_density_of_states_mass_mₑ": 0.71, "effective_density_of_valence_states_at_300_K_per_cm3": 1.5e+19, "valence_top_at": "near k = (0.01, −0.21, 0.04)", "distance_to_the_next_valence_band_eV": 1.05}, "ground_state": {"method": "r²SCAN+rVV10", "program": "dft", "energy_above_hull_meV_per_atom": 97, "magnetic_order": "none"}, "notes_on_the_results": {"notes": ["The remaining notes are on the crystal's structure and ground state.", "In r²SCAN+rVV10, a gap as narrow as this crystal's is often half the real one, or less."]}, "run_times": {"this_property": ["r²SCAN+rVV10 single point with band energies, 5 runs (6 atoms, 180 k-points): from 8 s (bands at 287 k-points) to 13 s (bands at 320 k-points) on 16 vCPUs (AMD EPYC), summing to 50 s.", "r²SCAN+rVV10 single point with band energies (6 atoms, 180 k-points, bands at 2 k-points): 7 s on 4 vCPUs (AMD EPYC).", "BoltzTraP2, band interpolation and Boltzmann transport (6 atoms, 2 bands, 682 irreducible k-points): 13 s on 4 vCPUs (AMD EPYC).", "Together these used 15 vCPU-minutes."]}}